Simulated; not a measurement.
{"formula": "WSe2", "space_group": "P6_3/mmc", "property": "point defect", "of": {"defect": "Zn on W's site"}, "method": {"name": "DD-RSH-CAM supercell at one k-point, with the atoms relaxed from where r²SCAN+rVV10 left them after a search in PBEsol, and corrected for its size, with r²SCAN+rVV10's changes of energy in a larger supercell of 114 atoms", "program": "VASP 6.6.1, with our DFT code for the band gap and the permittivities, and pydefect 0.10.1 for the correction", "known_error": "This sort of defect wasn't checked systematically, but donors' levels deeper than 0.1 eV were 0.4 eV from measured ones on average, and anion vacancies' 0.2 eV; those tests had no larger supercell and no relaxation in the hybrid. This method failed a later check on impurities of many sorts, though it would have passed without the cases in Ge. It missed 6 of 24 measured levels, and we allowed at most a fifth. With each missed one put at a band edge, it was off by 19% of the gap on average, and a guess of mid-gap by 28%. That leaves out 82 more, which it hadn't settled or hadn't been run for. Of the 17 in hosts other than Ge it missed 3, and was off by 14%, against that guess's 25%."}, "notes": ["Charges from +2 to −2 were calculated, in a supercell of 54 atoms whose images lie 9.9 Å apart. There, at one mean-value k-point, away from Γ, VASP relaxed 20 defect structures with PBEsol, and then, with r²SCAN+rVV10, the best at each charge that the defect held. A relaxation stops, often at its first step in the second functional, once it is predicted to gain under 4 meV more in the first or 8 meV in the second, and that gain is counted. One that runs out of steps may have up to 50 meV left. The size correction (after Kumagai and Oba) uses a static permittivity of 6.4 to 14.6 by axis.", "The remaining notes are on the crystal's structure and ground state.", "The gap in r²SCAN+rVV10 is typically 20 to 30% too narrow, by our tests."], "caution": "Some of these results are doubtful; see the notes after them.", "values": {"host_band_gap_eV": 1.52, "stable_charges": [1, 0, -1, -2], "further_charges_may_be_stable": true, "transition_levels": [{"charges": "+1/0", "above_valence_band_eV": 0.01, "below_conduction_band_eV": 1.51}, {"charges": "0/-1", "above_valence_band_eV": 0.38, "below_conduction_band_eV": 1.14}, {"charges": "-1/-2", "above_valence_band_eV": 1.2, "below_conduction_band_eV": 0.32}], "capture_of_a_carrier": {"charge_before": 0, "captures": "electron", "zero_phonon_line_eV": 1.14, "relaxation_energy_eV": 0.05, "mean_phonon_energy_meV": null, "huang_rhys_factor": null, "classical_barrier_to_nonradiative_capture_eV": null, "emission_peak_if_radiative_eV": 1.09, "emission_width_at_300_K_eV": 0.12}}, "structure": {"cell": {"a": 3.3, "c": 13.149}, "sites": [["W", "2c", "1/3", "2/3", 0.25], ["Se", "4f", "1/3", "2/3", 0.6233]], "relaxed_in": "r²SCAN+rVV10", "starting_structure": "a measured one from the Crystallography Open Database"}, "ground_state": {"method": "r²SCAN+rVV10", "program": "our DFT code", "energy_above_hull_meV_per_atom": 0, "magnetic_order": "none"}, "notes_on_the_results": {"notes": ["VASP then relaxed the perfect cell and five of the defect's structures in DD-RSH-CAM, on the same lattice but without dispersion forces. The perfect cell's atoms moved by up to 0.02 Å, which gained 0.21 eV, and the defect's structures were given the same moves beforehand. The valence-band top is the perfect cell's highest level, moved by r²SCAN's step from its k-point to the true top. The gap of 1.52 eV is DD-RSH-CAM's by our DFT code on r²SCAN's structure, plus the 0.02 eV by which relaxing widened it at the cell's k-point. These values leave out spin–orbit coupling, which narrows the ground state's gap by 0.08 eV. DD-RSH-CAM's share of exact exchange falls from 100% at short range to 8% at long range, which is the inverse of the crystal's electronic permittivity, and is half way between at 0.4 Å. Where a band edge is made of d levels whose shell isn't full, DD-RSH-CAM's gap can be far too wide: by 1 to 3 eV in the monoxides from MnO to NiO (Liu et al., 2020, J. Phys.: Condens. Matter 32, 015502). In our tests it is 0.7 eV too wide in TiO₂, whose shell is empty, and in LiCoO₂, whose cobalt has no moment, it is 6.5 eV where HSE06 gives 4.2.", "With r²SCAN+rVV10, VASP also relaxed the states that are stable or nearly so in a larger supercell, of 114 atoms whose images lie 14.4 Å apart, and corrected them likewise. That changed their energies by +0.11 eV at +1, +0.18 eV at 0, 0.00 eV at −1 and +0.02 eV at −2. DD-RSH-CAM wasn't run in that cell, and its energies at those charges are given the same changes. A still larger cell might move a level by up to as much again, either way.", "As the Fermi level rises through the gap, the defect's charge goes from +1 to 0, then −1, then −2. (+1/0) lies 0.01 eV above the valence-band top and 1.51 eV below the conduction-band bottom. (0/−1) lies 0.38 eV above the valence-band top and 1.14 eV below the conduction-band bottom. (−1/−2) lies 1.20 eV above the valence-band top and 0.32 eV below the conduction-band bottom.", "Counting from the valence-band top, the study from r²SCAN+rVV10's energies, in HSE06's gap of 1.5 eV, has (+1/0) at 0.05 eV; (0/−1) at 0.37 eV; (−1/−2) at 1.10 eV. That puts (+1/0) 1.45 eV, (0/−1) 1.13 eV and (−1/−2) 0.41 eV below HSE06's conduction-band bottom.", "At a charge of −2, with two unpaired electrons and 74% of the atoms' spin on four W, it has 6 Se at 2.56 to 2.59 Å, where W had 6 Se at 2.51 Å. At a charge of −1, with one unpaired electron and 81% of the atoms' spin on five W, it has 6 Se at 2.56 to 2.64 Å, where W had 6 Se at 2.51 Å. At a charge of 0, it has 6 Se at 2.58 to 2.62 Å, where W had 6 Se at 2.51 Å. At a charge of +1, with one unpaired electron and 51% of the atoms' spin on two Se, it has 6 Se at 2.54 to 2.72 Å, where W had 6 Se at 2.51 Å.", "The defect's own relaxation in DD-RSH-CAM gained 0.03 eV at +2, 0.03 eV at +1, 0.02 eV at 0, 0.02 eV at −1 and 0.02 eV at −2.", "At a charge of 0 the defect can capture an electron from the conduction-band bottom, which frees 1.14 eV. The atoms then move, by 1.7 amu^½ Å in mass-weighted distance, and give 0.05 eV to phonons, so the emission peaks at 1.09 eV. They relax too little within the cell for the phonons' energy to be told from noise, but by a classical estimate the band is 0.12 eV wide at half its height at 300 K. As it came, that energy is 17 meV, for a Huang–Rhys factor of 3.1, which is only for information. The two states' parabolas cross 5.6 eV up, which is the classical barrier to capture without light. Any error in DD-RSH-CAM's gap passes into these energies. With so little relaxation the barrier can't be told from noise either. This hybrid's light wasn't checked against measurement.", "No charge more negative than −2 was calculated, though it may reach one, so a level may be missing. This Zn has four valence electrons fewer than the W that it replaces, so the defect could take electrons as far as a charge of −4, and may well have further acceptor levels. Each charge's spin was chosen at a k-point that splits degenerate levels, and in PBEsol unless another came close there, so a higher one may be the true one. This Zn has no valence electron left to give once the defect's charge is −2, so at 0 the further holes are on the host's atoms. Only the nearest neighbours are listed, so longer bonds may be left out.", "In r²SCAN another spin lay about as low at a charge of 0, −1 and −2. The hybrid wasn't run with that spin, so such a charge may be more stable than it seems here.", "The level (+1/0) lies so near the valence-band top that the charge +1 may not be stable.", "The functionals r²SCAN+rVV10, HSE06 and DD-RSH-CAM agree that this defect can turn negative (an acceptor level), but not on whether it can also turn positive (a donor level): in r²SCAN+rVV10 and DD-RSH-CAM it is stable at a charge of +1, 0, −1 and −2; in HSE06 at 0, −1 and −2. A level counts here however deep it is, and needn't dope the crystal. Further charges may be stable in each. Of the levels that can be compared, (−1/−2) differs most: r²SCAN+rVV10, HSE06 and DD-RSH-CAM put it 73%, 79% and 79% of the way up their gaps, and differ by 6% of the gap. These results aren't independent: each hybrid starts from r²SCAN+rVV10's structures and spins and tries no other charge, and r²SCAN+rVV10 takes HSE06's band edges.", "Across a series of dopants on W's site in this crystal, r²SCAN+rVV10, HSE06 and DD-RSH-CAM mostly agree on the trend of the levels that all three give as values. Among 15 dopants, 109 pairs of those levels have the same charges and lie at least 5% of the gap apart in some functional, and all three put 108 of these pairs in the same order. That leaves out any level that one of them doesn't settle, on which they may agree less. On whether a dopant can turn positive, negative, both or neither anywhere in the gap, they agree for 13 of the 15 whose stable charges all three give."]}, "run_times": {"this_property": ["Our DFT code, r²SCAN DFPT permittivity and Born charges with their ground state (6 atoms, 128 k-points, further k-points of its own for the field's response): 41 s on 4 vCPUs (Intel Xeon).", "Our DFT code, RPA@r²SCAN dielectric matrix at one q-point with its ground state (6 atoms, 9 k-points, 1,113 empty bands, 150 eV screening cutoff): 21 s on 16 vCPUs (Intel Xeon).", "Our DFT code, DD-RSH-CAM single point (6 atoms, 128 k-points): 33 s on 16 vCPUs (Intel Xeon).", "Our DFT code, DD-RSH-CAM's screened stand-in single point with band energies (6 atoms, 128 k-points, bands at 3 k-points): 23 s on 16 vCPUs (AMD EPYC).", "Our DFT code, r²SCAN single point, 2 runs (6 atoms): 4 s (363 k-points) and 6 s (98 k-points) on 4 vCPUs.", "Our DFT code, r²SCAN single point with band energies, 3 runs (6 atoms): from 4 s (98 k-points, bands at 27 k-points) to 15 s (243 k-points, bands at 4 k-points) on 4 vCPUs, summing to 28 s.", "Our DFT code, HSE06 single point with band energies (6 atoms, 128 k-points, bands at 3 k-points): 21 s on 16 vCPUs (AMD EPYC).", "Our DFT code, r²SCAN DFPT Γ-point phonons, permittivity and Born charges with their ground state (6 atoms, 128 k-points, further k-points of its own for the field's response): 44 s on 4 vCPUs (AMD EPYC 9R45).", "pydefect, finite-size charge corrections, 29 runs: 2 to 4 s each on 4 vCPUs (AMD EPYC), summing to 72 s.", "Its runs, timed or not, include those on the perfect crystal, and the semilocal search for the defect's structures."]}}